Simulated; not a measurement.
{"material": "amorphous Ca₀.₈Si₀.₂O₁.₂ on Si", "family": "amorphous insulators on silicon, germanium and other cubic channels", "design": {"channel": "Si", "host": "Ca", "guest": "Si", "share": 0.2, "nitrogen": 0}, "what": "one periodic stack of amorphous Ca₀.₈Si₀.₂O₁.₂ and Si(001), with two interfaces", "formula": "Ca44O82Si99", "method": "A stack is periodic, with two abrupt interfaces on Si(001), and has no native oxide, interlayer, hydrogen or fixed charge. The insulator has just enough extra anions to take the electrons of the faces' cut bonds. The insulator was melted and quenched between the faces by the learned potential PET-MAD, with every mass set to 25 u, under restraints that keep the channel whole, its back bonds free of anions, the anions apart and the film unpolarised. Then r²SCAN relaxed it for up to about eight steps at one k-point, with the channel's inner planes held, and lined up the two sides by the potentials at their atoms. The insulator's edges are medians over 6 cells of the glass alone, which PET-MAD quenched and r²SCAN relaxed. They are from PBE0 with 1/ε∞ of exact exchange, in one snapshot of PET-MAD's zero-point and 300 K vibrations. The channel's edges are HSE06's at r²SCAN's lattice, with the valence edge raised as spin–orbit coupling raises r²SCAN's. The code is our DFT code, but for the channel's lattice and spin–orbit shift and the glass's ε∞, which are VASP's.", "check_against_measurements": {"summary": "This method failed its check, against internal photoemission from one group on 12 channels and photoemission from seven groups on silicon. Between channels, a change in the insulator's conduction edge over the channel's valence edge was 0.68 eV off (root mean square), where 0.5 was allowed and predicting no change gives 0.70. A change of insulator was 0.69 eV off for electrons, against 0.64, and 0.87 for holes, against 0.92. Without silica, both were about twice as far off as predicting no change. Against internal photoemission, the conduction edges of insulators other than silica lay 0.5 eV too low on silicon, on average, and 0.5 eV too high on germanium. Barriers for holes were 0.7 eV too high on average, and Al₂O₃'s and HfO₂'s on silicon 0.9 to 2.3 eV too high. Nine of the alloy channels weren't compared, SiGe among them. The channel's gap, which the barrier for electrons subtracts, is unchecked, as are the density, the permittivity and the bonds.", "properties": {}}, "caveats": ["The potential feels no long-range field, and it sets where the ions near the interface end up, and so the interface's dipole. Melting eight pairs again in r²SCAN moved their mean barriers by up to 0.7 eV, and the standard errors leave that out.", "A stack has a gap if r²SCAN gives it over 0.3 eV at its one k-point. The others are averaged in, and the mean is unsound if they are the majority.", "By our own rule, a cell is partly crystallised if its cations' strongest Bragg peak is over half a perfect crystal's. Glassy ones have 0.15 to 0.4 of it, and some lie between.", "The hybrid's gaps of these glasses can miss those of real films by about 2 eV either way. Silica's is 9.9 eV against a measured 8.9 (Afanas'ev and Stesmans, 2000)."], "this_stack": {"electron_barrier_ev": 1.833, "hole_barrier_ev": 2.961, "r2scan_gap_at_one_k_point_ev": 0.86}, "mean_of_all_stacks": {"electron_barrier_ev": 1.657, "hole_barrier_ev": 3.139, "percent_with_a_gap": 90.0}, "partly_crystallised": false, "strongest_bragg_peak_of_the_cations": 0.345, "mean_atom_of_the_channel_faces": {"bonds_to_insulator_anions": 2.062, "bonds_to_insulator_cations": 0.0, "bonds_along_the_face": 0.0, "share_with_under_four_bonds": 0.0}, "largest_force_left_ev_angstrom": 0.063, "quench_ps": 13.8, "structure_from_learned_potential": {"lattice_angstrom": [[10.88, 0.0, 0.0], [0.0, 10.88, 0.0], [0.0, 0.0, 33.42]], "sites_fractional": [["Si", 0.0196, 0.0172, 0.4063], ["Si", 0.2269, 0.2239, 0.4074], ["Si", 0.9825, 0.4746, 0.408], ["Si", 0.2735, 0.7683, 0.4085], ["Si", 0.4833, 0.9713, 0.4077], ["Si", 0.7703, 0.2599, 0.4065], ["Si", 0.5197, 0.5102, 0.4071], ["Si", 0.7287, 0.7252, 0.4076], ["Si", 0.1253, 0.3706, 0.3669], ["Si", 0.3739, 0.1176, 0.3678], ["Si", 0.1314, 0.8756, 0.3669], ["Si", 0.377, 0.6231, 0.3677], ["Si", 0.6258, 0.3687, 0.3666], ["Si", 0.8785, 0.1223, 0.3655], ["Si", 0.6239, 0.8682, 0.3664], ["Si", 0.8777, 0.6227, 0.3678], ["Si", 0.9997, 0.2502, 0.3249], ["Si", 0.2505, 0.9996, 0.325], ["Si", 0.0015, 0.7506, 0.3269], ["Si", 0.2499, 0.4995, 0.3268], ["Si", 0.4974, 0.2464, 0.3266], ["Si", 0.7488, 0.9976, 0.3263], ["Si", 0.4989, 0.7468, 0.3252], ["Si", 0.7502, 0.4989, 0.3261], ["Si", 0.125, 0.125, 0.2848], ["Si", 0.375, 0.375, 0.2848], ["Si", 0.125, 0.625, 0.2848], ["Si", 0.375, 0.875, 0.2848], ["Si", 0.625, 0.125, 0.2848], ["Si", 0.875, 0.375, 0.2848], ["Si", 0.625, 0.625, 0.2848], ["Si", 0.875, 0.875, 0.2848], ["Si", 0.0, 0.0, 0.2442], ["Si", 0.25, 0.25, 0.2442], ["Si", 0.0, 0.5, 0.2442], ["Si", 0.25, 0.75, 0.2442], ["Si", 0.5, 0.0, 0.2442], ["Si", 0.75, 0.25, 0.2442], ["Si", 0.5, 0.5, 0.2442], ["Si", 0.75, 0.75, 0.2442], ["Si", 0.125, 0.375, 0.2035], ["Si", 0.375, 0.125, 0.2035], ["Si", 0.125, 0.875, 0.2035], ["Si", 0.375, 0.625, 0.2035], ["Si", 0.625, 0.375, 0.2035], ["Si", 0.875, 0.125, 0.2035], ["Si", 0.625, 0.875, 0.2035], ["Si", 0.875, 0.625, 0.2035], ["Si", 0.0, 0.25, 0.1628], ["Si", 0.25, 0.0, 0.1628], ["Si", 0.0, 0.75, 0.1628], ["Si", 0.25, 0.5, 0.1628], ["Si", 0.5, 0.25, 0.1628], ["Si", 0.75, 0.0, 0.1628], ["Si", 0.5, 0.75, 0.1628], ["Si", 0.75, 0.5, 0.1628], ["Si", 0.125, 0.125, 0.1221], ["Si", 0.375, 0.375, 0.1221], ["Si", 0.125, 0.625, 0.1221], ["Si", 0.375, 0.875, 0.1221], ["Si", 0.625, 0.125, 0.1221], ["Si", 0.875, 0.375, 0.1221], ["Si", 0.625, 0.625, 0.1221], ["Si", 0.875, 0.875, 0.1221], ["Si", 0.0053, 0.0016, 0.08], ["Si", 0.2499, 0.2473, 0.0808], ["Si", 0.0002, 0.5043, 0.082], ["Si", 0.2523, 0.7501, 0.0789], ["Si", 0.503, 1.0, 0.0805], ["Si", 0.7483, 0.2507, 0.0805], ["Si", 0.4997, 0.5056, 0.08], ["Si", 0.7449, 0.7531, 0.0806], ["Si", 0.1298, 0.3832, 0.0423], ["Si", 0.3817, 0.1278, 0.0388], ["Si", 0.1369, 0.8851, 0.036], ["Si", 0.3851, 0.6348, 0.0362], ["Si", 0.6297, 0.3839, 0.0392], ["Si", 0.8818, 0.1314, 0.0401], ["Si", 0.6244, 0.8769, 0.0372], ["Si", 0.8752, 0.6302, 0.0411], ["Si", 0.987, 0.2829, 0.0017], ["Si", 0.2846, 0.9967, 0.991], ["Si", 0.987, 0.7693, 0.0018], ["Si", 0.275, 0.4783, 0.9996], ["Si", 0.4915, 0.2723, 0.9996], ["Si", 0.7814, 0.9886, 0.9983], ["Si", 0.4928, 0.7724, 0.9818], ["Si", 0.7748, 0.4891, 0.9976], ["O", 0.5998, 0.3353, 0.8827], ["O", 0.7874, 0.983, 0.5366], ["O", 0.332, 0.0504, 0.74], ["O", 0.5029, 0.7132, 0.5258], ["Ca", 0.6808, 0.3382, 0.71], ["O", 0.7696, 0.4703, 0.5198], ["Ca", 0.3826, 0.8746, 0.52], ["O", 0.8765, 0.3787, 0.9825], ["O", 0.4812, 0.3239, 0.8136], ["O", 0.0323, 0.6991, 0.962], ["Ca", 0.904, 0.4809, 0.6472], ["Si", 0.0966, 0.8358, 0.544], ["O", 0.7912, 0.544, 0.6991], ["O", 0.7322, 0.2149, 0.4513], ["Ca", 0.4531, 0.8695, 0.6279], ["Ca", 0.0205, 0.5252, 0.9168], ["Ca", 0.4846, 0.3202, 0.6434], ["Si", 0.7368, 0.9129, 0.7837], ["Ca", 0.8139, 0.8089, 0.5777], ["O", 0.1736, 0.6879, 0.8794], ["O", 0.8871, 0.8783, 0.9832], ["O", 0.7384, 0.3242, 0.6412], ["Ca", 0.7554, 0.9823, 0.471], ["O", 0.3648, 0.2268, 0.8776], ["O", 0.9335, 0.7102, 0.8869], ["Ca", 0.1606, 0.3589, 0.5709], ["O", 0.0864, 0.0211, 0.751], ["Ca", 0.0113, 0.042, 0.9394], ["O", 0.1989, 0.2427, 0.7551], ["O", 0.2094, 0.7062, 0.4466], ["Si", 0.4625, 0.3334, 0.8618], ["O", 0.9352, 0.1564, 0.8889], ["Ca", 0.6562, 0.6397, 0.6475], ["O", 0.4478, 0.999, 0.5744], ["O", 0.4654, 0.9993, 0.6789], ["O", 0.8019, 0.7849, 0.7675], ["O", 0.1263, 0.962, 0.5196], ["Si", 0.4056, 0.117, 0.7004], ["O", 0.2213, 0.0794, 0.8139], ["O", 0.0558, 0.2305, 0.9629], ["O", 0.2836, 0.279, 0.4484], ["Ca", 0.7146, 0.353, 0.8196], ["Ca", 0.3942, 0.6122, 0.6857], ["O", 0.6692, 0.8669, 0.6222], ["O", 0.2768, 0.1893, 0.5719], ["Ca", 0.242, 0.2904, 0.9322], ["O", 0.029, 0.8116, 0.8239], ["O", 0.3163, 0.1987, 0.6715], ["O", 0.8496, 0.137, 0.608], ["O", 0.2251, 0.7655, 0.5536], ["Ca", 0.653, 0.6279, 0.7428], ["Si", 0.9753, 0.2885, 0.8686], ["Ca", 0.4382, 0.8549, 0.7489], ["O", 0.6872, 0.8818, 0.8299], ["O", 0.7613, 0.0534, 0.9543], ["O", 0.6305, 0.7109, 0.8774], ["O", 0.383, 0.8861, 0.9751], ["Ca", 0.3859, 0.6034, 0.5692], ["Ca", 0.7511, 0.2665, 0.9267], ["O", 0.6114, 0.8251, 0.957], ["O", 0.4807, 0.4602, 0.4509], ["O", 0.8023, 0.5989, 0.599], ["O", 0.6257, 0.616, 0.4177], ["Ca", 0.0035, 0.0363, 0.8321], ["Ca", 0.9415, 0.5576, 0.551], ["Ca", 0.1991, 0.1552, 0.5024], ["Ca", 0.6639, 0.0519, 0.5853], ["Ca", 0.3265, 0.624, 0.835], ["O", 0.5226, 0.5015, 0.6147], ["O", 0.5278, 0.226, 0.5801], ["O", 0.0282, 0.2554, 0.5269], ["Ca", 0.2072, 0.3115, 0.8231], ["O", 0.8039, 0.3091, 0.7598], ["O", 0.4922, 0.9281, 0.8787], ["O", 0.5082, 0.216, 0.7139], ["O", 0.9494, 0.9515, 0.4425], ["O", 0.2061, 0.5037, 0.9567], ["Ca", 0.6642, 0.9436, 0.6886], ["O", 0.4688, 0.7711, 0.8177], ["O", 0.5251, 0.4764, 0.7135], ["O", 0.0911, 0.9176, 0.8898], ["O", 0.0236, 0.8672, 0.5864], ["O", 0.3776, 0.3685, 0.9846], ["O", 0.3986, 0.4673, 0.8729], ["Ca", 0.2397, 0.7113, 0.9448], ["Ca", 0.9679, 0.0722, 0.5585], ["Ca", 0.0134, 0.8178, 0.7594], ["O", 0.0619, 0.6154, 0.7504], ["O", 0.0643, 0.5162, 0.6048], ["O", 0.1052, 0.3511, 0.8843], ["Ca", 0.7803, 0.7424, 0.9333], ["O", 0.0239, 0.5142, 0.4527], ["Ca", 0.9986, 0.7452, 0.457], ["O", 0.8475, 0.0109, 0.7878], ["Si", 0.2075, 0.0958, 0.7653], ["O", 0.5553, 0.215, 0.9604], ["O", 0.5534, 0.0288, 0.4454], ["Ca", 0.4036, 0.3657, 0.7521], ["O", 0.1219, 0.1213, 0.4233], ["O", 0.7847, 0.1235, 0.686], ["O", 0.2336, 0.4852, 0.7099], ["O", 0.2917, 0.6986, 0.7443], ["O", 0.8753, 0.3681, 0.4165], ["O", 0.8676, 0.3869, 0.8795], ["O", 0.3351, 0.7054, 0.6298], ["Ca", 0.3058, 0.0237, 0.8733], ["Si", 0.2053, 0.5758, 0.7487], ["Ca", 0.5539, 0.5427, 0.9129], ["O", 0.2687, 0.4731, 0.5322], ["Ca", 0.8056, 0.6927, 0.8324], ["O", 0.2458, 0.0595, 0.9483], ["Ca", 0.8972, 0.4889, 0.7559], ["O", 0.4138, 0.1331, 0.5119], ["O", 0.9641, 0.2772, 0.6671], ["O", 0.4397, 0.6663, 0.9514], ["Ca", 0.2572, 0.4987, 0.4698], ["Ca", 0.885, 0.3367, 0.4871], ["O", 0.551, 0.7517, 0.6973], ["O", 0.77, 0.7639, 0.4526], ["Si", 0.4136, 0.1419, 0.5613], ["O", 0.6245, 0.9492, 0.7554], ["Ca", 0.5013, 0.2332, 0.4626], ["Ca", 0.1566, 0.3022, 0.6914], ["Si", 0.5619, 0.8226, 0.8522], ["Ca", 0.6752, 0.4181, 0.5796], ["Si", 0.0582, 0.7818, 0.8705], ["Ca", 0.9069, 0.1503, 0.7432], ["O", 0.0008, 0.256, 0.8217], ["O", 0.9953, 0.7409, 0.5229], ["O", 0.7296, 0.5447, 0.9547], ["O", 0.7468, 0.5386, 0.7975], ["O", 0.3774, 0.8714, 0.424], ["Ca", 0.5562, 0.015, 0.9378], ["Si", 0.8379, 0.2092, 0.6499], ["Ca", 0.144, 0.7057, 0.6164], ["Ca", 0.6328, 0.6091, 0.4902], ["O", 0.2492, 0.4968, 0.7885]]}, "structure_after_r2scan": {"lattice_angstrom": [[10.88, 0.0, 0.0], [0.0, 10.88, 0.0], [0.0, 0.0, 33.42]], "sites_fractional": [["Si", 0.0164, 0.017, 0.4062], ["Si", 0.2244, 0.2262, 0.4057], ["Si", 0.9788, 0.4737, 0.4088], ["Si", 0.271, 0.7685, 0.4093], ["Si", 0.4802, 0.9714, 0.4098], ["Si", 0.7672, 0.2601, 0.4069], ["Si", 0.5176, 0.5104, 0.4077], ["Si", 0.7262, 0.7245, 0.4085], ["Si", 0.1213, 0.3724, 0.3666], ["Si", 0.3737, 0.1178, 0.3683], ["Si", 0.1293, 0.8748, 0.3674], ["Si", 0.3751, 0.6235, 0.3684], ["Si", 0.6236, 0.3692, 0.3671], ["Si", 0.8754, 0.1227, 0.3657], ["Si", 0.6218, 0.8694, 0.3678], ["Si", 0.8753, 0.6225, 0.3685], ["Si", 0.9979, 0.2493, 0.3248], ["Si", 0.2499, 0.9988, 0.3252], ["Si", 0.0003, 0.7495, 0.327], ["Si", 0.2493, 0.4996, 0.3267], ["Si", 0.4969, 0.246, 0.3265], ["Si", 0.7472, 0.9967, 0.3265], ["Si", 0.4985, 0.7468, 0.3257], ["Si", 0.7493, 0.4983, 0.3262], ["Si", 0.125, 0.125, 0.2848], ["Si", 0.375, 0.375, 0.2848], ["Si", 0.125, 0.625, 0.2848], ["Si", 0.375, 0.875, 0.2848], ["Si", 0.625, 0.125, 0.2848], ["Si", 0.875, 0.375, 0.2848], ["Si", 0.625, 0.625, 0.2848], ["Si", 0.875, 0.875, 0.2848], ["Si", 0.0, 0.0, 0.2442], ["Si", 0.25, 0.25, 0.2442], ["Si", 0.0, 0.5, 0.2442], ["Si", 0.25, 0.75, 0.2442], ["Si", 0.5, 0.0, 0.2442], ["Si", 0.75, 0.25, 0.2442], ["Si", 0.5, 0.5, 0.2442], ["Si", 0.75, 0.75, 0.2442], ["Si", 0.125, 0.375, 0.2035], ["Si", 0.375, 0.125, 0.2035], ["Si", 0.125, 0.875, 0.2035], ["Si", 0.375, 0.625, 0.2035], ["Si", 0.625, 0.375, 0.2035], ["Si", 0.875, 0.125, 0.2035], ["Si", 0.625, 0.875, 0.2035], ["Si", 0.875, 0.625, 0.2035], ["Si", 0.0, 0.25, 0.1628], ["Si", 0.25, 0.0, 0.1628], ["Si", 0.0, 0.75, 0.1628], ["Si", 0.25, 0.5, 0.1628], ["Si", 0.5, 0.25, 0.1628], ["Si", 0.75, 0.0, 0.1628], ["Si", 0.5, 0.75, 0.1628], ["Si", 0.75, 0.5, 0.1628], ["Si", 0.125, 0.125, 0.1221], ["Si", 0.375, 0.375, 0.1221], ["Si", 0.125, 0.625, 0.1221], ["Si", 0.375, 0.875, 0.1221], ["Si", 0.625, 0.125, 0.1221], ["Si", 0.875, 0.375, 0.1221], ["Si", 0.625, 0.625, 0.1221], ["Si", 0.875, 0.875, 0.1221], ["Si", 0.0028, 0.0026, 0.0804], ["Si", 0.2494, 0.2461, 0.0813], ["Si", 0.9998, 0.5037, 0.0824], ["Si", 0.2512, 0.7495, 0.0794], ["Si", 0.5035, 0.999, 0.0809], ["Si", 0.7464, 0.2514, 0.0806], ["Si", 0.4988, 0.5046, 0.08], ["Si", 0.7439, 0.7542, 0.0811], ["Si", 0.1254, 0.3783, 0.0434], ["Si", 0.3771, 0.1228, 0.0396], ["Si", 0.1319, 0.8832, 0.0374], ["Si", 0.3786, 0.6296, 0.0366], ["Si", 0.6257, 0.3812, 0.0385], ["Si", 0.8753, 0.1284, 0.0405], ["Si", 0.6187, 0.8723, 0.0377], ["Si", 0.8728, 0.6282, 0.0422], ["Si", 0.9827, 0.2783, 0.003], ["Si", 0.2772, 0.9895, 0.9923], ["Si", 0.9842, 0.7669, 0.0028], ["Si", 0.2677, 0.4736, 0.0005], ["Si", 0.4837, 0.2672, 0.9999], ["Si", 0.7737, 0.9824, 0.9997], ["Si", 0.4824, 0.7598, 0.9856], ["Si", 0.7737, 0.4888, 0.9981], ["O", 0.5819, 0.3401, 0.8834], ["O", 0.7835, 0.9819, 0.5377], ["O", 0.3144, 0.0554, 0.7409], ["O", 0.4978, 0.7104, 0.5278], ["Ca", 0.6508, 0.3553, 0.7059], ["O", 0.7615, 0.4656, 0.5215], ["Ca", 0.3771, 0.871, 0.5195], ["O", 0.8778, 0.3802, 0.9836], ["O", 0.4654, 0.3329, 0.8142], ["O", 0.0315, 0.699, 0.9628], ["Ca", 0.8904, 0.4813, 0.6472], ["Si", 0.09, 0.8313, 0.5453], ["O", 0.7717, 0.5543, 0.697], ["O", 0.7272, 0.2126, 0.4515], ["Ca", 0.4409, 0.8734, 0.6286], ["Ca", 0.9895, 0.517, 0.9222], ["Ca", 0.4321, 0.2973, 0.6326], ["Si", 0.719, 0.9289, 0.7841], ["Ca", 0.8065, 0.8086, 0.5788], ["O", 0.1727, 0.705, 0.8756], ["O", 0.8816, 0.8743, 0.9851], ["O", 0.7366, 0.3267, 0.6394], ["Ca", 0.7519, 0.9814, 0.4714], ["O", 0.3451, 0.2362, 0.8773], ["O", 0.9295, 0.7094, 0.888], ["Ca", 0.1563, 0.3553, 0.5685], ["O", 0.0669, 0.0257, 0.7532], ["Ca", 0.998, 0.0393, 0.9393], ["O", 0.1796, 0.2476, 0.756], ["O", 0.2076, 0.7083, 0.4482], ["Si", 0.4453, 0.3417, 0.8623], ["O", 0.9166, 0.1569, 0.89], ["Ca", 0.6457, 0.6483, 0.6475], ["O", 0.4431, 0.0026, 0.5734], ["O", 0.45, 0.0048, 0.6796], ["O", 0.7886, 0.8057, 0.766], ["O", 0.1189, 0.959, 0.5217], ["Si", 0.3793, 0.12, 0.6994], ["O", 0.2045, 0.0862, 0.8147], ["O", 0.0503, 0.223, 0.9643], ["O", 0.2774, 0.2814, 0.4475], ["Ca", 0.6953, 0.3658, 0.8176], ["Ca", 0.3892, 0.6084, 0.6867], ["O", 0.659, 0.868, 0.6231], ["O", 0.302, 0.2147, 0.5838], ["Ca", 0.2283, 0.2918, 0.9328], ["O", 0.0054, 0.8143, 0.8233], ["O", 0.2777, 0.1821, 0.6704], ["O", 0.8502, 0.1331, 0.6107], ["O", 0.2197, 0.763, 0.5548], ["Ca", 0.6408, 0.6421, 0.7456], ["Si", 0.9545, 0.2899, 0.87], ["Ca", 0.4213, 0.8605, 0.7484], ["O", 0.6754, 0.891, 0.8304], ["O", 0.7485, 0.0411, 0.9551], ["O", 0.6247, 0.7177, 0.8774], ["O", 0.3742, 0.8772, 0.9778], ["Ca", 0.3767, 0.6029, 0.5702], ["Ca", 0.7302, 0.2551, 0.9247], ["O", 0.6004, 0.8114, 0.9592], ["O", 0.4776, 0.4601, 0.4518], ["O", 0.7915, 0.6021, 0.5995], ["O", 0.623, 0.6161, 0.4195], ["Ca", 0.9854, 0.0415, 0.8314], ["Ca", 0.9301, 0.5558, 0.5516], ["Ca", 0.1767, 0.1416, 0.4936], ["Ca", 0.6623, 0.0523, 0.5862], ["Ca", 0.3172, 0.6293, 0.8316], ["O", 0.5041, 0.4899, 0.6193], ["O", 0.5383, 0.2243, 0.5726], ["O", 0.0256, 0.246, 0.526], ["Ca", 0.1853, 0.3175, 0.8242], ["O", 0.7752, 0.3222, 0.7569], ["O", 0.4795, 0.9278, 0.8797], ["O", 0.4724, 0.2339, 0.7078], ["O", 0.9501, 0.9561, 0.4443], ["O", 0.1953, 0.4976, 0.9581], ["Ca", 0.6493, 0.9458, 0.6902], ["O", 0.4628, 0.7741, 0.8169], ["O", 0.5127, 0.4949, 0.7261], ["O", 0.0733, 0.9247, 0.888], ["O", 0.0175, 0.8609, 0.5879], ["O", 0.37, 0.364, 0.9856], ["O", 0.3863, 0.4776, 0.8734], ["Ca", 0.2346, 0.7, 0.9411], ["Ca", 0.963, 0.0683, 0.5601], ["Ca", 0.9996, 0.8225, 0.758], ["O", 0.0458, 0.6216, 0.745], ["O", 0.0555, 0.5084, 0.6045], ["O", 0.0839, 0.3514, 0.8864], ["Ca", 0.7719, 0.7484, 0.9334], ["O", 0.022, 0.5149, 0.4533], ["Ca", 0.9957, 0.745, 0.4575], ["O", 0.8219, 0.0334, 0.7897], ["Si", 0.1891, 0.101, 0.7661], ["O", 0.5438, 0.2062, 0.9605], ["O", 0.5449, 0.0266, 0.4492], ["Ca", 0.3843, 0.3708, 0.7539], ["O", 0.1201, 0.122, 0.4227], ["O", 0.7646, 0.1252, 0.686], ["O", 0.2251, 0.4883, 0.7099], ["O", 0.2776, 0.7018, 0.7459], ["O", 0.8723, 0.3671, 0.4187], ["O", 0.8462, 0.3861, 0.882], ["O", 0.3281, 0.7055, 0.6308], ["Ca", 0.294, 0.0278, 0.8733], ["Si", 0.189, 0.5802, 0.7476], ["Ca", 0.5493, 0.5476, 0.9124], ["O", 0.2645, 0.4748, 0.5323], ["Ca", 0.802, 0.7079, 0.8321], ["O", 0.24, 0.0513, 0.9492], ["Ca", 0.8807, 0.4941, 0.7531], ["O", 0.3819, 0.1367, 0.5122], ["O", 0.9474, 0.2784, 0.6727], ["O", 0.4301, 0.6559, 0.9532], ["Ca", 0.2525, 0.4996, 0.4696], ["Ca", 0.8745, 0.3314, 0.4883], ["O", 0.5373, 0.758, 0.6971], ["O", 0.7688, 0.7648, 0.4534], ["Si", 0.4121, 0.1456, 0.56], ["O", 0.6028, 0.9597, 0.7567], ["Ca", 0.4893, 0.2331, 0.4637], ["Ca", 0.1397, 0.3072, 0.6922], ["Si", 0.5523, 0.8268, 0.8521], ["Ca", 0.6603, 0.4147, 0.5815], ["Si", 0.048, 0.7866, 0.8694], ["Ca", 0.8845, 0.1641, 0.7431], ["O", 0.9792, 0.2616, 0.8227], ["O", 0.9897, 0.738, 0.5236], ["O", 0.7344, 0.5473, 0.9549], ["O", 0.7466, 0.5519, 0.7981], ["O", 0.3734, 0.8719, 0.4257], ["Ca", 0.5394, 0.0003, 0.9413], ["Si", 0.8276, 0.2098, 0.6514], ["Ca", 0.1372, 0.6986, 0.6174], ["Ca", 0.6259, 0.6049, 0.4911], ["O", 0.222, 0.5008, 0.7885]]}, "definitions": "The barrier for holes is the channel's valence edge less the insulator's, and that for electrons is the insulator's conduction edge less the channel's. By our own rule, the glass's valence edge passes over one filled level for every 20 anions, which in oxides usually puts it 0.2 to 0.7 eV under the highest, and with nitrogen can put it further. Its conduction edge passes over up to as many empty levels that are spread over fewer than ten atoms.", "run_times": ["r²SCAN and HSE06 on the channel's crystal in our DFT code (8 atoms): 26 s on 16 vCPUs (Intel Xeon).", "melt, quench and vibrations of the glass with PET-MAD, 6 runs (110 atoms): 2,308 to 2,383 s each on 4 vCPUs (AMD EPYC).", "r²SCAN relaxation of the glass in our DFT code, 6 runs (110 atoms): 135 to 1,179 s each on 16 vCPUs (AMD EPYC, Intel Xeon).", "levels of the glass in our DFT code, once with HSE06 and twice with dielectric-dependent PBE0, 6 runs (110 atoms): 240 to 661 s each on 16 vCPUs (AMD EPYC).", "melt and quench of the insulator on the channel with PET-MAD, 10 runs (225 atoms): 544 to 1,402 s each on 16 vCPUs (AMD EPYC, Intel Xeon).", "r²SCAN relaxation of the stack in our DFT code, 10 runs (225 atoms): 125 to 581 s each on 16 vCPUs (AMD EPYC, Intel Xeon)."]}